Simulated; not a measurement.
{"formula": "NaCuO", "space_group": "I4/mmm", "property": "effective masses", "method": {"name": "r²SCAN without spin–orbit coupling or phonons, as the bare bands' conductivity masses, averaged over each edge's carriers at 300 K", "program": "Our DFT code and BoltzTraP2 26.3.1", "known_error": "We have no test on bands as narrow as its holes', whose masses depend strongly on the functional, and whose real carriers often hop as small polarons, while in our tests the electrons' masses of 12 semiconductors were 8% off HSE06's."}, "notes": ["A carrier's mass is the harmonic mean over directions.", "The distance to the next band is the least at one k-point, among the states within 0.1 eV of the edge.", "Coordinates of k are in the reciprocal axes of the conventional cell.", "The remaining notes are on the crystal's structure and ground state.", "r²SCAN puts Cu's and Ag's filled d levels too high, so such a compound's gap is typically 0.8 to 1.5 eV too narrow, and can close."], "caution": "Some of these results are doubtful; see the notes after them.", "structure": {"cell": {"a": 8.748, "c": 4.665}, "sites": [["Na", "8i", 0.3268, 0, 0], ["Cu", "8h", 0.3511, 0.3511, 0], ["O", "8j", 0.2052, 0.5, 0]], "relaxed_in": "r²SCAN", "starting_structure": "a measured one from the Crystallography Open Database"}, "values": {"electron_mass_mₑ": 0.73, "electron_masses_by_direction_mₑ": {"in the ab plane": 0.54, "along c": 2.3}, "electron_density_of_states_mass_mₑ": 0.94, "effective_density_of_conduction_states_at_300_K_per_cm3": 2.3e+19, "conduction_bottom_at": "Γ", "distance_to_the_next_conduction_band_eV": 1.12, "hole_mass_mₑ": 6.5, "hole_masses_by_direction_mₑ": {"in the ab plane": 7.0, "along c": 5.7}, "hole_density_of_states_mass_mₑ": 7.0, "effective_density_of_valence_states_at_300_K_per_cm3": 4.6e+20, "valence_top_at": "zone-boundary point k = (1, 0, 0)", "distance_to_the_next_valence_band_eV": 0.0}, "ground_state": {"method": "r²SCAN", "program": "our DFT code", "energy_above_hull_meV_per_atom": 0, "magnetic_order": "none"}, "repeats": [{"of": "a calculation of effective masses", "report": ["Carrier masses, on the structure that our DFT code relaxed, by BoltzTraP2 on VASP's bands in r²SCAN without spin–orbit coupling, whose gap is 1.67 eV. They are averaged over the carriers in all of a band edge's valleys at 300 K, with one relaxation time. Below, k is in the reciprocal axes of the conventional cell.", "Electrons, whose edge lies at Γ: 0.55 mₑ in the ab plane and 2.29 along c, with a harmonic mean of 0.74. Their density-of-states mass, with all bands and valleys, is 0.97 mₑ. At the edge's own wavevector, the next band lies 1.17 eV higher. Among the states within 0.1 eV of the edge, that vertical distance falls to about 1.11 eV.", "Holes, whose edge lies at the zone-boundary point k = (1, 0, 0): 6.16 mₑ in the ab plane and 5.63 along c, with a harmonic mean of 5.97. Their density-of-states mass, with all bands and valleys, is 6.07 mₑ. At the edge's own wavevector, the next band lies 0.13 eV lower. Among the states within 0.1 eV of the edge, that vertical distance falls to zero.", "Each run chooses its own uniform k-mesh, which here has 320 points, so part of any difference from another run may be the mesh's."], "run_times": {"this_calculation": ["BoltzTraP2, band interpolation and Boltzmann transport (12 atoms, 4 bands, 485 irreducible k-points): 6 s on 4 vCPUs (AMD EPYC)."]}}], "notes_on_the_results": {"notes": ["HSE06 puts the conduction bottom near k = (0, 0, 0.52), so the electrons' masses may differ from these.", "With spin–orbit coupling the valence top is at Γ, so the holes' masses may differ from these."]}, "run_times": {"this_property": ["Our DFT code, r²SCAN single point with band energies (12 atoms, 48 k-points, bands at 42 k-points): 7 s on 4 vCPUs (AMD EPYC).", "Our DFT code, r²SCAN single point with band energies, 4 runs (12 atoms, 48 k-points): from 8 s to 12 s (both of those: bands at 320 k-points) on 16 vCPUs (AMD EPYC), summing to 39 s.", "BoltzTraP2, band interpolation and Boltzmann transport (12 atoms, 4 bands, 482 irreducible k-points): 5 s on 4 vCPUs (Intel Xeon).", "Together these used 11 vCPU-minutes."]}}